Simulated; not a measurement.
{"step": "AlHBr2* → AlHBr* + Br*", "face": "W(110)", "about": "Part of a network of reactions for the thermal atomic layer deposition of W on itself. The slab was cut from the crystal at rev-vdW-DF2's lattice (a = 3.172 Å), and is 6.7 Å thick, with its lowest 50% of atoms held. In rev-vdW-DF2's tests of this slab with Cl, CO and an adatom, a finer k-mesh than the energies' moved an energy of adsorption by up to 0.04 eV (2.1%), a wider cell (where the site was the same) by 0.010 eV (0.5%), and more held layers by 0.02 eV (0.8%), where the percentages are of those energies' mean size.", "method": "Plane-wave PAW DFT in our DFT code. rev-vdW-DF2 made the structures and vibrations, from starts that learned potentials proposed, and r²SCAN+rVV10, optB88-vdW and RPBE are single points on those structures. optB88-vdW is close kin to rev-vdW-DF2, so their agreement shows little, and RPBE has no dispersion, so it binds large fragments too weakly. A star marks what is adsorbed. Each fragment is alone in its cell on a clean face, where a film that grows is crowded and rough. Energies are electronic, with no zero-point energy unless they say so. The slab is W64, with its lowest 32 atoms held, in a cell of 1.14 nm² by 25 Å, with a dipole correction. Its k-mesh is 3×3 for structures and 3×3 for energies, which are extrapolated from a Gaussian smearing of 0.2 eV. Each energy had a search for lower electronic states. rev-vdW-DF2's also tested for a magnet, and the other methods have spin only where it found one. Wavenumbers are with the slab held still, so by the reduced mass the stretch of a bond to one of its atoms is too low, by up to about half where that atom is much the lighter. Reactants and products are each at their lowest found, and apart, from runs that aren't among those timed here. Free molecules and solids were relaxed in rev-vdW-DF2 too, in cells and meshes of their own, and each method has one cutoff for them and the slab. Atoms count as bonded within 1.22 times the sum of their covalent radii plus 0.1 Å, and hollows of different stacking aren't told apart.", "search": "The learned potential PET-MAD began 18 scans and 40 guesses with the bonds half made, and refined the lowest, which it also tried at 24 other places. Another learned potential climbed from 32 copies of the lowest tops. DFT tried 4 of the lowest paths, and a lower one may exist. Moves between sites and conformers are taken to be faster than the step. One calculator jumped between all these structures, which is the likely cause of any warning on its trajectory's energy.", "known_errors": ["Against 15 barriers of small molecules on Ru, Rh, Ir and NiAl, derived from measurements (three are those of functionals that match molecular beams, one of them RPBE), the mean absolute error was 0.41 eV (46% of the mean size) in rev-vdW-DF2, 0.50 (55%) in r²SCAN+rVV10, 0.35 (39%) in optB88-vdW and 0.16 (18%) in RPBE. On average rev-vdW-DF2 put the 7 from the gas 0.56 eV (77%) too low, the 5 splittings on the surface 0.29 eV (31%) too low and the 3 recombinations 0.28 eV (22%) too high. In rev-vdW-DF2, 29 differences between them of over 0.2 eV (0.87 on average) were 58% off, and 86% had the right sign. So rev-vdW-DF2 missed our pass mark (0.2 eV and 25%, with differences under 50% off and 85% right in sign). RPBE met it. Trends between faces are barely tested. No measured case had a halogen, a precursor or a large ligand, or was on Mo or a silicide.", "In all 26 whole reactions that were checked against tabulated enthalpies (of metal halides, carbonyls and RuO₄), all four methods put the way from the gaseous precursor to the film too far uphill, by a mean 1.6 to 1.9 eV a molecule (47% to 57% of the mean size). Their spread doesn't show this error, and how it's shared among the steps is unknown.", "A random 162 steps were searched again on PET-MAD alone, about three times as hard and from another seed. In rev-vdW-DF2 its top was over 0.1 eV lower (about 14% of a typical barrier) in 24, and that much higher in 11. Only 10 of the lower ones were converged saddles that lead to the products, and those were at most 0.5 eV lower.", "As a test of the program alone, VASP made r²SCAN+rVV10 single points on the same structures for 1099 steps of smaller fragments without spin. Its barriers differed from our DFT code's by a mean 0.004 eV (0.6% of their mean size), and by at most 0.03."], "outcome": "The top is a saddle that was converged on DFT's forces, with a negative curvature along its mode. DFT relaxations from its two sides gave the structures before and after it. Those could stop at 0.05 eV/Å, so either may be a shelf and no true minimum. The saddle's mode hardly changes the reacting Al–Br distance, so it's mainly another motion, such as a turn, a slide or an approach to the slab.", "top_above_the_reactants_eV": {"rev-vdW-DF2": 0.06, "r²SCAN+rVV10": 0.08, "optB88-vdW": 0.02, "RPBE": -0.09, "range": "0.17 eV, of values near zero (0.06 eV without RPBE)"}, "top_above_the_free_molecule_eV": {"rev-vdW-DF2": -2.93, "r²SCAN+rVV10": -3.29, "optB88-vdW": -2.88, "RPBE": -2.12, "range": "1.17 eV, 42% of their mean size (0.41 eV without RPBE)", "signs": "agree"}, "reaction_energy_eV": {"rev-vdW-DF2": -0.62, "r²SCAN+rVV10": -0.72, "optB88-vdW": -0.57, "RPBE": -0.73, "range": "0.16 eV, 24% of their mean size (0.15 eV without RPBE)", "signs": "agree"}, "rates": {"about": "By transition-state theory, at kT/h over the highest in free energy of the top and the two sides, with no tunnelling, diffusion or count of equivalent paths. Where two fragments meet, a constant is per site, and is to be multiplied by both coverages. The adsorbate's atoms vibrate harmonically on a rigid slab, with imaginary modes and those under 50 cm⁻¹ raised to that, which understates the entropy of what is loosely bound.", "°C": [200, 300, 400], "forward": {"rev-vdW-DF2_zero_point_change_to_the_top_eV": -0.01, "rev-vdW-DF2_prefactor_over_the_top_at_300_°C_per_s": "1.5e+12", "log10_rate_constant_per_s": {"rev-vdW-DF2": [11.7, 11.8, 11.8], "r²SCAN+rVV10": [11.4, 11.5, 11.6], "optB88-vdW": [12.0, 12.0, 12.1], "RPBE": [13.0, 13.1, 13.0], "range": [1.6, 1.6, 1.4], "range_without_RPBE": [0.6, 0.5, 0.5]}}, "backward": {"rev-vdW-DF2_zero_point_change_to_the_top_eV": 0.0, "rev-vdW-DF2_prefactor_over_the_top_at_300_°C_per_s": "1.6e+12", "log10_rate_constant_per_s": {"rev-vdW-DF2": [5.0, 6.3, 7.2], "r²SCAN+rVV10": [3.6, 5.1, 6.2], "optB88-vdW": [5.9, 7.0, 7.8], "RPBE": [5.2, 6.6, 7.5], "range": [2.3, 1.9, 1.6], "range_without_RPBE": [2.3, 1.9, 1.6]}}, "from_the_gas": {"about": "Of an ideal gas that is trapped at every collision, and then either leaves or takes this step, on 15 sites a nm².", "collisions_per_site_and_s_at_10_Pa": [5900.0, 5400.0, 4900.0], "log10_chance_per_collision": {"rev-vdW-DF2": [0.0, 0.0, 0.0], "r²SCAN+rVV10": [0.0, 0.0, 0.0], "optB88-vdW": [0.0, 0.0, 0.0], "RPBE": [0.0, 0.0, 0.0], "range": [0.0, 0.0, 0.0], "range_without_RPBE": [0.0, 0.0, 0.0]}}}, "in_rev-vdW-DF2": {"apart": {"AlHBr2*": "Al to 4 W; Br to 1 W (×2); H to 1 W", "AlHBr*": "Al to 4 W; H to 1 W", "Br*": "Br to 3 W"}, "along_the_path": {"before": {"eV_against_the_top_on_the_structures_mesh": 0.0, "parting_Al1–Br2_Å": 2.47, "bonded": "Al to 3 W; Br to 1 W; H to 1 W"}, "top": {"eV_against_the_top_on_the_structures_mesh": 0.0, "parting_Al1–Br2_Å": 2.5, "bonded": "Al to 3 W; Br to 1 W; H to 1 W"}, "after": {"eV_against_the_top_on_the_structures_mesh": -0.66, "parting_Al1–Br2_Å": 3.59, "bonded": "Al to 4 W; Br to 3 W; H to 1 W"}}, "at_the_top": {"bonds_to_the_slab_Å": {"Al1–W(s)": [2.67, 2.69, 3.25], "Br2–W(s)": [2.68], "H4–W(s)": [1.83]}, "own_bonds_Å": {"Al1–Br2": 2.5, "Al1–Br3": 2.28, "Al1–H4": 1.81}, "bader_charge_e": -0.23, "bader_charges_e": {"Al1": 1.76, "Br2": -0.64, "Br3": -0.76, "H4": -0.59}, "work_function_eV": {"clean": 5.02, "with_it": 5.33}, "d_band_centre_of_the_bonded_atoms_when_clean_eV": 0.0, "largest_move_of_a_slab_atom_Å": 0.08, "wavenumbers_cm-1": "9i 27 32 62 116 135 156 242 440 463 1008 1526", "structure_Å": "Al1 0.00 0.00 2.29; Br2 -0.13 -2.46 2.71; Br3 0.36 1.00 4.30; H4 -1.73 0.34 1.88; W(s) -0.54 -2.32 0.07; W(s) -1.45 0.31 0.07; W(s) 1.35 0.32 -0.02"}}, "notes": ["No barrier was sought between the gas and its adsorbed state.", "In RPBE the top lies below the reactants or the products, so the barrier is only the rise to the higher of those."], "run_times": ["a search for a fragment's poses with the learned potential PET-MAD (68 atoms): 287 s on 16 vCPUs (AMD EPYC).", "a search for a step's saddles with the learned potential PET-MAD (68 atoms): 765 s on 16 vCPUs (AMD EPYC).", "rev-vdW-DF2 search for a saddle and its ends in our DFT code, with the learned potential PET-MAD choosing the steps, 2 runs (68 atoms): 1,633 to 1,927 s each on 16 vCPUs (AMD EPYC, Intel Xeon).", "rev-vdW-DF2 relaxation of a slab in our DFT code (64 atoms): 78 s on 16 vCPUs (Intel Xeon).", "rev-vdW-DF2 single point on a slab in our DFT code, with a search for lower electronic states, 3 runs (64 to 68 atoms): 122 to 522 s each on 16 vCPUs (AMD EPYC, Intel Xeon).", "r²SCAN+rVV10 single point on a slab in our DFT code, with a search for lower electronic states, 2 runs (64 to 68 atoms): 130 to 151 s each on 16 vCPUs (AMD EPYC).", "optB88-vdW single point on a slab in our DFT code, with a search for lower electronic states, 2 runs (64 to 68 atoms): 45 to 78 s each on 16 vCPUs (AMD EPYC).", "RPBE single point on a slab in our DFT code, with a search for lower electronic states, 2 runs (64 to 68 atoms): 29 to 81 s each on 16 vCPUs (AMD EPYC, Intel Xeon).", "searches for saddles and their ends with a learned potential, and not DFT (68 atoms): 8 s on one shared H100.", "rev-vdW-DF2 force constants of an adsorbate by finite differences in our DFT code (68 atoms): 1,770 s on 16 vCPUs (Intel Xeon)."]}